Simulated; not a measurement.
{"material": "amorphous Hf₀.₈La₀.₂O₁.₉ on Si", "family": "amorphous insulators on silicon, germanium and other cubic channels", "design": {"channel": "Si", "host": "Hf", "guest": "La", "share": 0.2, "nitrogen": 0}, "what": "one cell of amorphous Hf₀.₈La₀.₂O₁.₉", "formula": "Hf24La6O57", "method": "Quenched from the melt with the learned potential PET-MAD, which also gave the vibrations, and relaxed with its cell in r²SCAN (our DFT code). The gap with vibrations is from one snapshot, so its difference from the gap at rest is noisy. A gap is at Γ. It passes over one filled level for every 20 anions, and up to as many empty ones that are spread over fewer than ten atoms. The optical permittivity is from r²SCAN in VASP.", "check_against_measurements": {"summary": "This method failed its check, against internal photoemission from one group on 12 channels and photoemission from seven groups on silicon. Between channels, a change in the insulator's conduction edge over the channel's valence edge was 0.68 eV off (root mean square), where 0.5 was allowed and predicting no change gives 0.70. A change of insulator was 0.69 eV off for electrons, against 0.64, and 0.87 for holes, against 0.92. Without silica, both were about twice as far off as predicting no change. Against internal photoemission, the conduction edges of insulators other than silica lay 0.5 eV too low on silicon, on average, and 0.5 eV too high on germanium. Barriers for holes were 0.7 eV too high on average, and Al₂O₃'s and HfO₂'s on silicon 0.9 to 2.3 eV too high. Nine of the alloy channels weren't compared, SiGe among them. The channel's gap, which the barrier for electrons subtracts, is unchecked, as are the density, the permittivity and the bonds.", "properties": {}}, "caveats": ["By our own rule, a cell is partly crystallised if its cations' strongest Bragg peak is over half a perfect crystal's. Glassy ones have 0.15 to 0.4 of it, and some lie between.", "The hybrid's gaps of these glasses can miss those of real films by about 2 eV either way. Silica's is 9.9 eV against a measured 8.9 (Afanas'ev and Stesmans, 2000)."], "quench_ps": 13.8, "partly_crystallised": false, "density_g_cm3": 8.109, "optical_permittivity_zz": 3.904, "gap_ev": {"r2scan": 4.598, "hse06": 5.67, "dielectric_dependent_pbe0": 6.479, "dielectric_dependent_pbe0_with_vibrations": 6.338}, "cations": {"Hf": {"anions_around": 6.208, "median_bond_angstrom": 2.09}, "La": {"anions_around": 7.333, "median_bond_angstrom": 2.524}}, "largest_force_left_ev_angstrom": 0.037, "structure_from_learned_potential": {"lattice_angstrom": [[10.697, 0.0, 0.0], [0.0, 10.697, 0.0], [0.0, 0.0, 10.697]], "sites_fractional": [["O", 0.4965, 0.3355, 0.9525], ["Hf", 0.1844, 0.3889, 0.3715], ["O", 0.1561, 0.2102, 0.7446], ["O", 0.1707, 0.5793, 0.7808], ["Hf", 0.6259, 0.386, 0.8075], ["O", 0.6744, 0.9247, 0.4945], ["O", 0.6784, 0.6712, 0.6058], ["O", 0.5881, 0.0495, 0.1986], ["Hf", 0.7231, 0.9162, 0.1475], ["O", 0.3484, 0.5986, 0.0346], ["Hf", 0.5171, 0.8999, 0.8644], ["Hf", 0.1579, 0.1087, 0.415], ["O", 0.0417, 0.2706, 0.3814], ["O", 0.5789, 0.2215, 0.7091], ["La", 0.9806, 0.6867, 0.2942], ["Hf", 0.6158, 0.0641, 0.6159], ["O", 0.1252, 0.4122, 0.5858], ["Hf", 0.1363, 0.5982, 0.5954], ["O", 0.3992, 0.8386, 0.0046], ["O", 0.7356, 0.4221, 0.6569], ["O", 0.944, 0.449, 0.7607], ["O", 0.156, 0.8623, 0.1095], ["Hf", 0.1421, 0.235, 0.0699], ["O", 0.9014, 0.1721, 0.7545], ["O", 0.357, 0.5497, 0.5591], ["La", 0.3623, 0.1952, 0.8241], ["Hf", 0.6507, 0.7479, 0.4333], ["O", 0.6384, 0.7718, 0.2361], ["O", 0.6735, 0.9397, 0.7625], ["O", 0.6903, 0.3366, 0.415], ["O", 0.4675, 0.7639, 0.5143], ["Hf", 0.8307, 0.8857, 0.8505], ["Hf", 0.8776, 0.9564, 0.4803], ["O", 0.8764, 0.7122, 0.8434], ["Hf", 0.5051, 0.6201, 0.6766], ["O", 0.7824, 0.1264, 0.5147], ["O", 0.9757, 0.142, 0.1016], ["Hf", 0.1135, 0.3923, 0.802], ["O", 0.4274, 0.2372, 0.1525], ["O", 0.6941, 0.2788, 0.1921], ["O", 0.2431, 0.1039, 0.9879], ["O", 0.2506, 0.3593, 0.946], ["O", 0.7274, 0.2862, 0.9393], ["Hf", 0.8785, 0.1792, 0.9377], ["O", 0.493, 0.0638, 0.9516], ["O", 0.5729, 0.5704, 0.3932], ["O", 0.6394, 0.8162, 0.9909], ["O", 0.7526, 0.0408, 0.9987], ["La", 0.4791, 0.3517, 0.5049], ["O", 0.4666, 0.4345, 0.7159], ["Hf", 0.499, 0.6994, 0.1055], ["Hf", 0.3279, 0.8815, 0.6], ["O", 0.1565, 0.5766, 0.3846], ["O", 0.9796, 0.9907, 0.9018], ["O", 0.9551, 0.6247, 0.5756], ["O", 0.3929, 0.7552, 0.2471], ["O", 0.1937, 0.3768, 0.1808], ["O", 0.0158, 0.3134, 0.9501], ["Hf", 0.5903, 0.1978, 0.0547], ["Hf", 0.6834, 0.1543, 0.3417], ["O", 0.9067, 0.9166, 0.673], ["O", 0.0351, 0.9365, 0.3558], ["La", 0.3565, 0.0019, 0.1553], ["Hf", 0.8242, 0.5902, 0.7104], ["Hf", 0.3535, 0.6418, 0.3938], ["Hf", 0.0227, 0.9728, 0.1709], ["O", 0.8943, 0.8396, 0.1275], ["Hf", 0.3761, 0.4177, 0.0997], ["O", 0.366, 0.4664, 0.3106], ["O", 0.8388, 0.7801, 0.4134], ["O", 0.1749, 0.102, 0.2272], ["La", 0.9037, 0.3078, 0.5688], ["O", 0.8153, 0.0219, 0.2891], ["La", 0.2163, 0.7484, 0.9283], ["O", 0.2852, 0.2513, 0.447], ["O", 0.5547, 0.5161, 0.135], ["O", 0.2955, 0.9939, 0.462], ["O", 0.8405, 0.5382, 0.2661], ["Hf", 0.0542, 0.0451, 0.7322], ["Hf", 0.6796, 0.4608, 0.2717], ["O", 0.1977, 0.9173, 0.7376], ["O", 0.0272, 0.0801, 0.5476], ["O", 0.5372, 0.1388, 0.4585], ["O", 0.6355, 0.5761, 0.8193], ["O", 0.4161, 0.7589, 0.7669], ["O", 0.2219, 0.7503, 0.5178], ["O", 0.4499, 0.0006, 0.6983]]}, "structure_after_r2scan": {"lattice_angstrom": [[10.861, -0.015, 0.072], [-0.015, 10.767, -0.003], [0.072, -0.003, 10.558]], "sites_fractional": [["O", 0.4971, 0.3355, 0.9521], ["Hf", 0.1856, 0.3883, 0.3734], ["O", 0.1568, 0.2082, 0.743], ["O", 0.1707, 0.5773, 0.7835], ["Hf", 0.6263, 0.3867, 0.8065], ["O", 0.6707, 0.9264, 0.4958], ["O", 0.6802, 0.6668, 0.6027], ["O", 0.5879, 0.0504, 0.1976], ["Hf", 0.7243, 0.9177, 0.1487], ["O", 0.3537, 0.5975, 0.0346], ["Hf", 0.5189, 0.9013, 0.8647], ["Hf", 0.1548, 0.1083, 0.4126], ["O", 0.044, 0.2713, 0.3775], ["O", 0.5738, 0.2238, 0.7079], ["La", 0.977, 0.6855, 0.3095], ["Hf", 0.6133, 0.0656, 0.6174], ["O", 0.1281, 0.4119, 0.5836], ["Hf", 0.1384, 0.5972, 0.5959], ["O", 0.4043, 0.8401, 0.0084], ["O", 0.7435, 0.42, 0.6595], ["O", 0.9492, 0.454, 0.7592], ["O", 0.1575, 0.854, 0.1064], ["Hf", 0.143, 0.2333, 0.0703], ["O", 0.9068, 0.173, 0.7567], ["O", 0.3542, 0.5512, 0.5633], ["La", 0.3626, 0.1936, 0.8241], ["Hf", 0.6492, 0.7508, 0.4344], ["O", 0.6384, 0.7726, 0.236], ["O", 0.6741, 0.9446, 0.7631], ["O", 0.6755, 0.3378, 0.4166], ["O", 0.4686, 0.765, 0.5158], ["Hf", 0.8301, 0.8881, 0.8477], ["Hf", 0.8733, 0.9621, 0.4768], ["O", 0.8686, 0.7145, 0.8386], ["Hf", 0.5063, 0.6204, 0.6762], ["O", 0.7772, 0.1302, 0.517], ["O", 0.9789, 0.1389, 0.1012], ["Hf", 0.1138, 0.3902, 0.8023], ["O", 0.4297, 0.2384, 0.1552], ["O", 0.6925, 0.2809, 0.1908], ["O", 0.2444, 0.103, 0.9876], ["O", 0.252, 0.357, 0.9433], ["O", 0.7271, 0.2832, 0.9358], ["Hf", 0.8794, 0.181, 0.9405], ["O", 0.4948, 0.0649, 0.9519], ["O", 0.5648, 0.5733, 0.3946], ["O", 0.6398, 0.8182, 0.9905], ["O", 0.7565, 0.0394, 0.9982], ["La", 0.4714, 0.3481, 0.5057], ["O", 0.4714, 0.4363, 0.7131], ["Hf", 0.504, 0.6999, 0.1049], ["Hf", 0.3286, 0.8829, 0.5961], ["O", 0.1596, 0.5765, 0.3838], ["O", 0.9801, 0.9889, 0.9022], ["O", 0.9591, 0.6239, 0.5679], ["O", 0.3968, 0.7544, 0.2484], ["O", 0.1973, 0.3744, 0.18], ["O", 0.0173, 0.3137, 0.9521], ["Hf", 0.59, 0.199, 0.0538], ["Hf", 0.6779, 0.1564, 0.3416], ["O", 0.9066, 0.9204, 0.6715], ["O", 0.0292, 0.938, 0.3514], ["La", 0.3601, 0.0018, 0.1591], ["Hf", 0.8265, 0.5895, 0.7064], ["Hf", 0.3578, 0.6391, 0.3942], ["Hf", 0.027, 0.9669, 0.1614], ["O", 0.8929, 0.8407, 0.1323], ["Hf", 0.3774, 0.4171, 0.0991], ["O", 0.3658, 0.4625, 0.3123], ["O", 0.8348, 0.7854, 0.4191], ["O", 0.1753, 0.0983, 0.2238], ["La", 0.907, 0.3048, 0.5703], ["O", 0.8081, 0.0247, 0.2921], ["La", 0.2271, 0.7438, 0.9266], ["O", 0.2811, 0.2473, 0.4457], ["O", 0.5541, 0.5168, 0.1353], ["O", 0.2905, 0.9928, 0.457], ["O", 0.8311, 0.5423, 0.2773], ["Hf", 0.0557, 0.043, 0.7313], ["Hf", 0.674, 0.4625, 0.2742], ["O", 0.1984, 0.9192, 0.7338], ["O", 0.023, 0.0829, 0.5456], ["O", 0.5334, 0.1359, 0.459], ["O", 0.6346, 0.5746, 0.8188], ["O", 0.4194, 0.7587, 0.7696], ["O", 0.2254, 0.7484, 0.5209], ["O", 0.4493, 0.999, 0.6986]]}, "run_times": ["r²SCAN and HSE06 on the channel's crystal in our DFT code (8 atoms): 26 s on 16 vCPUs (Intel Xeon).", "melt, quench and vibrations of the glass with PET-MAD, 6 runs (87 atoms): 775 to 842 s each on 4 vCPUs (Intel Xeon).", "r²SCAN relaxation of the glass in our DFT code, 6 runs (87 atoms): 113 to 552 s each on 16 vCPUs (AMD EPYC, Intel Xeon).", "levels of the glass in our DFT code, once with HSE06 and twice with dielectric-dependent PBE0, 6 runs (87 atoms): 281 to 565 s each on 16 vCPUs (AMD EPYC).", "melt and quench of the insulator on the channel with PET-MAD, 10 runs (220 atoms): 549 to 1,159 s each on 16 vCPUs (AMD EPYC).", "r²SCAN relaxation of the stack in our DFT code, 10 runs (220 atoms): 213 to 543 s each on 16 vCPUs (AMD EPYC, Intel Xeon)."]}